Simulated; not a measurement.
{"material": "amorphous SiO₂/largely crystalline HfO₂ with an oxide layer of 50% Ga and 50% In, at 10.9×10¹⁴ cations/cm²", "family": "thinner and thicker dipole layers between amorphous silica and largely crystalline hafnia", "design": {"dopant": "In", "codopant": "Ga", "share": 50, "cations": 12}, "added_cations_1e14_per_cm2": {"Ga": 5.44, "In": 5.44}, "method": "Learned potentials made this structure. NEP89 quenched the two films, and PET-MAD relaxed them, and then, with every mass set to 25 u, melted the middle of the stack at 5000 K, held it at 3200 K for 4.5 ps, cooled it to 1400 K in 9 ps and then to 100 K, and relaxed it. r²SCAN at 500 eV (PAW, Γ point, dipole correction) then relaxed it for up to 12 steps, towards 0.12 eV/Å. Atoms tagged 0 stayed where the potentials put them, and those tagged 2 moved as one body. The undoped stacks' and crystalline oxides' values were calculated beforehand in the DFT code, with the same PAW files. A threshold shift is the vacuum step of a blank, which is the same stack with a layer of HfO₂, less this stack's. The blank's layer has as many cations as this one. What HSE06 adds to the blank is taken from a blank with eight. No cell was tested for whether bonds still join the silica to the hafnia.", "check_against_measurements": "At this dose the method failed its check. With La, Al and Y, mean shifts from the blank were 0.37 V off, where predicting no shift gives 0.29, though the three came out in the measured order. From the stack with no layer, which wasn't the check's zero, they were 0.20 V off. The measured values were interpolated or scaled from other doses, and the other elements and quantities are unchecked at this one. No measured shift was compared for Ga. No measured shift was compared for In.", "limits": "There is no silicon channel, gate metal or fixed charge, and the layer was put at the interface by hand. The potentials have no explicit long-range electrostatics. PET-MAD's energies favour large dipoles more than r²SCAN's do, so it probably exaggerates differences between layers. The slab's free faces can set its gap. The melt's height is fixed by an assumed volume for each oxide, which the added thickness mostly repeats.", "note": "This is one small glass. Its step scatters from glass to glass by 0.6 to 1.2 V, depending on the layer, so only the mean of many is a prediction. A state's shares are as the DFT code divides it among the atoms, and another division would give other shares.", "zero_of_the_shifts": "The blank only adds HfO₂ to HfO₂, which should shift nothing, yet its vacuum step lies 0.41 ± 0.05 V from that of the stack with no layer, for an unknown cause. So the zero of these shifts is unsure by about that much, and those from the blank were mostly more negative than the measured ones. This layer's mean shift is negative from the blank and positive from the stack with no layer, so the calculation doesn't show which way it moves a threshold.", "threshold_shift_of_all_cells_V": {"mean": -0.045, "standard_error": 0.074, "cells": 126, "mean_from_the_stack_with_no_layer": 0.359}, "r2SCAN": {"vacuum_step_hafnia_less_silica_eV": -1.101, "slab_gap_eV": 3.19, "highest_filled_state_shares": {"O": 0.95, "Si": 0.0, "Hf": 0.01, "In": 0.02, "Ga": 0.02}, "lowest_empty_state_shares": {"O": 0.57, "Si": 0.02, "Hf": 0.08, "In": 0.27, "Ga": 0.06}, "threshold_shift_V": -0.769, "largest_force_left_eV_per_angstrom": 2.158, "dopants": {"Ga": {"effective_coordination_number": 4.42, "oxygen_bond_angstrom": 1.9, "share_of_its_oxygens_on_Si": 0.16, "share_of_its_oxygens_on_Hf": 0.68}, "In": {"effective_coordination_number": 4.55, "oxygen_bond_angstrom": 2.109, "share_of_its_oxygens_on_Si": 0.29, "share_of_its_oxygens_on_Hf": 0.62}}, "Si_O_Si_bridges": 41, "oxygens_on_one_Si": 13, "O_O_bonds": 0}, "structure_from_the_learned_potentials": {"cell_angstrom": [10.5, 10.5, 30.0], "elements": "O Si Si O Si Si O O O O O O O O Si Si O Si O O Si O Si O O O O O O O O O Si Si Si Si O Si O O O O O O O O O Si Si Si O O Si O Si Si Si O O Si O Si O O O O O O O O Si O O O O Hf O Hf Hf O O Hf O O Hf O O O O O O O O O Hf O O O O Hf Hf O Hf Hf Hf O O Hf O Hf O O Hf Hf Hf O Hf O Hf Hf O Hf O O O O O O O O O O O O Hf O O Hf O O Hf Hf O O O O O O In O O O Ga In O O O Ga Ga O O O O In Ga O Ga O O Ga In O In In", "tags": "001111010100100111101010100001111000001110011111100001000101111000001001212112212111211222221112121212211222212222211212111111122121111222211212111111111111111111111111111111", "positions_angstrom": [[3.792, 8.636, 7.842], [7.759, 6.128, 6.109], [8.893, 0.927, 9.027], [6.329, 9.027, 12.32], [10.3, 8.787, 8.989], [10.298, 8.515, 12.007], [2.529, 9.743, 5.913], [4.077, 5.16, 10.053], [0.84, 8.974, 7.716], [9.624, 7.346, 9.106], [9.82, 1.981, 8.245], [0.315, 0.647, 6.225], [0.349, 8.992, 10.504], [5.934, 2.507, 5.819], [5.158, 8.145, 8.583], [3.138, 1.221, 11.619], [8.113, 3.6, 11.984], [3.174, 1.127, 9.256], [6.24, 5.46, 15.816], [5.305, 6.587, 8.201], [9.423, 0.738, 16.845], [7.894, 6.068, 7.72], [4.917, 5.428, 11.439], [7.062, 10.428, 5.773], [6.559, 3.05, 9.84], [6.581, 5.103, 5.661], [7.075, 1.338, 7.971], [5.059, 8.904, 5.536], [7.426, 7.683, 5.7], [5.009, 8.392, 10.159], [3.686, 9.119, 12.647], [4.59, 4.336, 12.566], [7.475, 4.165, 10.659], [0.003, 4.905, 6.248], [1.467, 10.311, 6.998], [2.9, 5.617, 6.042], [6.392, 8.9, 7.841], [5.436, 4.038, 6.126], [5.355, 6.422, 18.601], [4.652, 6.85, 12.146], [6.262, 0.442, 10.361], [0.161, 3.307, 6.095], [8.515, 2.015, 5.922], [6.474, 5.398, 10.993], [1.012, 8.831, 13.056], [8.732, 1.161, 10.553], [4.418, 1.786, 12.452], [2.343, 9.702, 13.378], [6.05, 1.604, 9.313], [7.073, 1.446, 6.352], [10.377, 5.223, 7.847], [4.625, 1.343, 8.55], [3.629, 8.592, 6.206], [8.703, 4.824, 9.818], [6.535, 8.962, 6.202], [9.963, 1.967, 6.625], [4.356, 5.309, 8.466], [2.075, 0.676, 12.696], [9.2, 5.596, 5.527], [4.446, 3.037, 13.525], [3.373, 0.039, 10.466], [4.909, 8.424, 11.803], [9.138, 9.904, 8.604], [1.372, 5.433, 5.574], [4.016, 4.548, 5.455], [2.956, 5.472, 7.668], [5.168, 4.098, 7.742], [2.117, 0.875, 8.071], [2.518, 9.836, 14.988], [3.246, 7.139, 5.634], [9.157, 5.873, 8.7], [2.734, 2.28, 10.377], [4.27, 7.521, 24.545], [6.0, 3.661, 19.18], [0.773, 10.335, 24.5], [6.012, 0.076, 20.408], [9.53, 8.989, 19.007], [0.772, 3.715, 23.01], [4.273, 8.967, 23.023], [9.437, 1.179, 18.47], [6.024, 5.13, 22.528], [2.52, 5.178, 20.458], [4.179, 8.718, 17.283], [7.814, 9.248, 20.899], [4.271, 3.714, 23.012], [3.164, 5.6, 16.202], [2.666, 3.6, 19.01], [6.024, 10.38, 22.538], [0.771, 5.081, 24.485], [7.77, 10.334, 24.5], [7.774, 5.082, 24.485], [2.522, 5.129, 22.529], [7.665, 8.118, 17.538], [0.742, 6.314, 20.818], [0.892, 2.622, 18.924], [7.769, 2.277, 24.541], [0.743, 3.839, 20.717], [7.769, 7.522, 24.544], [4.599, 2.85, 17.197], [6.021, 6.377, 24.115], [9.478, 4.044, 16.547], [4.27, 2.275, 24.543], [0.772, 8.969, 23.025], [2.1, 9.864, 16.924], [9.605, 7.88, 16.838], [2.522, 2.6, 22.728], [9.522, 7.854, 22.734], [7.772, 8.968, 23.024], [9.52, 10.381, 22.544], [5.878, 5.35, 20.34], [6.021, 7.854, 22.732], [2.521, 10.381, 22.541], [9.521, 6.376, 24.115], [9.52, 1.133, 24.124], [2.521, 6.376, 24.115], [4.256, 3.976, 20.906], [7.727, 2.614, 19.139], [0.772, 2.277, 24.54], [9.594, 0.002, 20.411], [6.021, 1.13, 24.122], [7.848, 1.229, 20.619], [9.548, 5.26, 20.306], [1.2, 7.926, 17.055], [8.837, 7.926, 14.953], [9.532, 3.723, 18.77], [3.115, 3.024, 14.392], [7.899, 3.946, 20.81], [9.521, 2.602, 22.73], [4.276, 10.333, 24.497], [2.46, 6.51, 18.824], [4.273, 5.08, 24.486], [4.232, 9.284, 20.916], [0.709, 9.262, 21.005], [7.985, 0.139, 16.348], [6.363, 9.657, 17.223], [9.522, 5.129, 22.528], [6.02, 2.601, 22.729], [7.77, 3.716, 23.011], [2.522, 7.855, 22.733], [6.432, 0.894, 18.522], [4.119, 7.93, 19.307], [2.522, 1.132, 24.123], [7.727, 6.412, 20.26], [0.772, 7.521, 24.544], [7.63, 3.292, 17.064], [4.167, 6.502, 20.794], [5.79, 2.953, 14.517], [4.172, 1.159, 20.085], [0.831, 7.869, 19.455], [0.971, 1.113, 20.225], [10.241, 6.009, 15.964], [9.982, 6.923, 12.198], [4.35, 2.765, 19.156], [7.74, 2.716, 13.721], [1.944, 1.361, 17.464], [1.002, 4.124, 17.135], [8.927, 9.345, 12.289], [1.627, 6.056, 17.059], [5.969, 3.76, 16.331], [8.865, 4.24, 14.603], [10.464, 9.982, 16.63], [9.844, 6.45, 18.506], [6.001, 8.937, 19.183], [9.394, 6.147, 13.954], [7.566, 0.046, 11.606], [9.878, 2.106, 16.092], [2.576, 0.038, 20.575], [2.421, 9.374, 19.024], [5.973, 8.824, 15.462], [7.843, 8.031, 19.435], [4.926, 6.844, 16.401], [7.513, 0.752, 13.348], [2.785, 3.316, 16.348], [7.488, 9.28, 14.12]]}, "structure_after_r2SCAN": {"cell_angstrom": [10.5, 10.5, 30.0], "elements": "O Si Si O Si Si O O O O O O O O Si Si O Si O O Si O Si O O O O O O O O O Si Si Si Si O Si O O O O O O O O O Si Si Si O O Si O Si Si Si O O Si O Si O O O O O O O O Si O O O O Hf O Hf Hf O O Hf O O Hf O O O O O O O O O Hf O O O O Hf Hf O Hf Hf Hf O O Hf O Hf O O Hf Hf Hf O Hf O Hf Hf O Hf O O O O O O O O O O O O Hf O O Hf O O Hf Hf O O O O O O In O O O Ga In O O O Ga Ga O O O O In Ga O Ga O O Ga In O In In", "tags": "001111010100100111101010100001111000001110011111100001000101111000001001212112212111211222221112121212211222212222211212111111122121111222211212111111111111111111111111111111", "positions_angstrom": [[3.792, 8.636, 7.842], [7.759, 6.128, 6.109], [8.861, 0.934, 8.987], [6.058, 9.077, 12.267], [10.263, 8.804, 8.939], [10.145, 8.519, 11.842], [2.529, 9.743, 5.913], [4.09, 5.133, 10.041], [0.84, 8.974, 7.716], [9.6, 7.362, 9.078], [9.82, 1.981, 8.245], [0.315, 0.647, 6.225], [0.336, 9.049, 10.429], [5.934, 2.507, 5.819], [5.158, 8.145, 8.583], [3.056, 1.175, 11.566], [8.104, 3.593, 12.064], [3.175, 1.122, 9.238], [5.637, 5.452, 15.448], [5.305, 6.587, 8.201], [8.849, 0.813, 16.487], [7.894, 6.068, 7.72], [4.916, 5.388, 11.432], [7.062, 10.428, 5.773], [6.559, 3.05, 9.875], [6.581, 5.103, 5.661], [7.075, 1.338, 7.971], [5.059, 8.904, 5.536], [7.426, 7.683, 5.7], [4.9, 8.326, 10.143], [3.394, 8.981, 12.549], [4.603, 4.209, 12.46], [7.495, 4.152, 10.715], [0.003, 4.905, 6.248], [1.467, 10.311, 6.998], [2.9, 5.617, 6.042], [6.392, 8.9, 7.841], [5.436, 4.038, 6.126], [4.872, 6.428, 18.324], [4.566, 6.785, 12.149], [6.249, 0.412, 10.301], [0.161, 3.307, 6.095], [8.515, 2.015, 5.922], [6.49, 5.399, 11.039], [0.724, 8.873, 13.01], [8.71, 1.218, 10.501], [4.338, 1.646, 12.433], [2.102, 9.682, 13.249], [6.042, 1.621, 9.313], [7.073, 1.446, 6.352], [10.377, 5.223, 7.847], [4.625, 1.343, 8.55], [3.629, 8.592, 6.206], [8.693, 4.823, 9.827], [6.535, 8.962, 6.202], [9.963, 1.967, 6.625], [4.356, 5.309, 8.466], [1.906, 0.652, 12.553], [9.2, 5.596, 5.527], [4.367, 2.948, 13.434], [3.342, 0.007, 10.42], [4.711, 8.368, 11.771], [9.099, 9.914, 8.546], [1.372, 5.433, 5.574], [4.016, 4.548, 5.455], [2.956, 5.472, 7.668], [5.168, 4.098, 7.742], [2.117, 0.875, 8.071], [2.242, 9.875, 14.851], [3.246, 7.139, 5.634], [9.157, 5.873, 8.7], [2.718, 2.266, 10.349], [3.733, 7.55, 24.228], [5.476, 3.615, 18.99], [0.236, 10.364, 24.183], [5.491, 0.11, 20.114], [9.014, 8.851, 18.659], [0.235, 3.744, 22.693], [3.736, 8.996, 22.706], [8.881, 1.16, 18.122], [5.487, 5.159, 22.212], [1.982, 5.186, 20.137], [3.688, 8.712, 17.034], [7.303, 9.238, 20.566], [3.734, 3.744, 22.696], [2.681, 5.673, 15.844], [2.147, 3.646, 18.689], [5.487, 10.409, 22.222], [0.234, 5.11, 24.168], [7.233, 10.364, 24.183], [7.237, 5.111, 24.168], [1.985, 5.158, 22.212], [7.099, 8.118, 17.228], [0.128, 6.331, 20.341], [0.411, 2.62, 18.621], [7.232, 2.306, 24.224], [0.277, 3.859, 20.464], [7.232, 7.551, 24.227], [4.108, 2.933, 16.942], [5.484, 6.406, 23.798], [9.025, 4.543, 16.574], [3.733, 2.304, 24.226], [0.235, 8.998, 22.709], [1.576, 9.975, 16.682], [9.072, 7.94, 16.535], [1.986, 2.629, 22.411], [8.985, 7.883, 22.417], [7.235, 8.997, 22.707], [8.984, 10.41, 22.227], [5.346, 5.356, 20.036], [5.484, 7.883, 22.415], [1.984, 10.41, 22.224], [8.984, 6.405, 23.798], [8.983, 1.162, 23.807], [1.984, 6.406, 23.798], [3.692, 4.003, 20.596], [7.214, 2.618, 18.851], [0.235, 2.306, 24.223], [9.054, -0.029, 20.083], [5.484, 1.159, 23.805], [7.342, 1.214, 20.332], [8.978, 5.218, 20.0], [0.647, 8.066, 16.922], [8.352, 7.881, 14.686], [9.082, 3.631, 18.609], [2.964, 3.022, 14.186], [7.371, 3.952, 20.522], [8.984, 2.631, 22.413], [3.739, 10.362, 24.18], [1.946, 6.525, 18.478], [3.736, 5.11, 24.169], [3.717, 9.311, 20.617], [0.132, 9.251, 20.689], [7.438, 0.081, 16.062], [5.781, 9.67, 16.956], [8.986, 5.158, 22.211], [5.483, 2.63, 22.412], [7.233, 3.745, 22.694], [1.985, 7.884, 22.416], [5.904, 0.91, 18.226], [3.608, 7.942, 19.02], [1.985, 1.161, 23.806], [7.222, 6.414, 19.953], [0.235, 7.55, 24.227], [7.169, 3.57, 16.966], [3.62, 6.52, 20.49], [5.656, 2.81, 14.466], [3.648, 1.193, 19.795], [0.359, 7.923, 19.11], [0.433, 1.097, 19.911], [10.09, 6.223, 15.576], [9.919, 6.907, 11.97], [3.817, 2.791, 18.852], [7.76, 2.688, 13.871], [1.461, 1.408, 17.203], [0.476, 4.043, 16.803], [8.717, 9.232, 12.008], [1.189, 6.239, 16.643], [5.55, 3.801, 16.115], [8.383, 4.559, 14.633], [9.95, 10.099, 16.261], [9.088, 6.094, 17.836], [5.472, 8.954, 18.912], [9.083, 6.173, 13.606], [7.565, 0.104, 11.525], [9.062, 2.222, 15.725], [2.087, 0.102, 20.283], [1.945, 9.439, 18.76], [5.434, 8.818, 15.204], [7.246, 8.019, 19.111], [4.476, 6.917, 16.049], [7.477, 0.757, 13.248], [2.34, 3.469, 16.026], [7.059, 9.369, 14.03]]}, "run_times": ["melt and quench of 2 cells with the learned potential PET-MAD, 64 runs (174 atoms): 2,272 to 5,808 s each on 4 vCPUs (AMD EPYC, Intel Xeon).", "r²SCAN relaxation, 127 runs (174 atoms): 98 to 1,355 s each on 16 vCPUs (AMD EPYC, Intel Xeon).", "HSE06 single point, 4 runs (174 atoms): 565 to 763 s each on 16 vCPUs (AMD EPYC)."]}